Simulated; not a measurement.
{"series": "A molecule parts over two of the surface's atoms (the etchant: HF; the surface: hydroxylated monoclinic HfO₂(-111), with 2.3 terminal OH and 2.3 bridging OH per nm²; the atoms to which its halves are drawn: Hf and OH)", "what_changes": "the proton's relay", "about": "These values are gathered from the members' own records, and the series may have further members that aren't given here. A pair of members is compared in the methods that have both. The methods disagree on it if two put it in opposite orders, each by more than any stated margin, and it's otherwise too close to tell if one is within that margin. Signs are counted likewise. A percentage is null where the mean size is within the margin. Agreement between methods doesn't show that they're right.", "quantities": [{"quantity": "the reaction energy, in eV", "methods_and_checks": ["Plane-wave PAW DFT on slabs in the DFT code, with no zero-point terms. A learned potential proposed the structures, r²SCAN+rVV10 converged them, and any other method is a single point on those. This sort of step hasn't been checked against measurements. Where 17 saddles from the same search were set against experiments, mostly for small molecules on silicon and metals, r²SCAN+rVV10's energy from the gas was off by 0.38 eV on average (70% of their mean size), and too low in 16. RPBE has no dispersion term, so can put a state that dispersion binds, as it does a large adsorbed molecule, far too high. The methods' agreement is therefore also counted without it. A relay comes back unchanged, so it can't change this energy. Any differences here only show which forms of the surface and the product each case's search found."], "members": [{"member": "HF", "note": "Its own record lists a doubt. It's to the lowest product found, which is at another bond or site than the path. The path's own is -0.20 eV in r²SCAN+rVV10.", "r²SCAN+rVV10": -0.56, "HSE06-D3(BJ)": -0.52, "rev-vdW-DF2": -0.52, "RPBE": -0.71, "ωB97M-V": -0.53}, {"member": "H₂O", "note": "Its own record lists a doubt. It's to the lowest product found, which is at another bond or site than the path. The path's own is -0.21 eV in r²SCAN+rVV10.", "r²SCAN+rVV10": -0.56, "HSE06-D3(BJ)": -0.52, "rev-vdW-DF2": -0.52, "RPBE": -0.71, "ωB97M-V": -0.53}, {"member": "NH₃", "note": "Its own record lists a doubt.", "r²SCAN+rVV10": -0.56, "HSE06-D3(BJ)": -0.52, "rev-vdW-DF2": -0.52, "RPBE": -0.7, "ωB97M-V": -0.53}, {"member": "none", "note": "Its own record lists a doubt. It's to the lowest product found, which is at another bond or site than the path. The path's own is -0.41 eV in r²SCAN+rVV10.", "r²SCAN+rVV10": -0.56, "HSE06-D3(BJ)": -0.52, "rev-vdW-DF2": -0.52, "RPBE": -0.71, "ωB97M-V": -0.53}], "agreement": {"margin": 0.03, "all methods but RPBE": {"on_each_member's_sign": {"agree": 4, "disagree": 0}, "on_each_pair's_order": {"agree": 0, "disagree": 0, "too_close_to_tell": 6}}, "all methods": {"on_each_member's_sign": {"agree": 4, "disagree": 0}, "on_each_pair's_order": {"agree": 0, "disagree": 0, "too_close_to_tell": 6}}, "HSE06-D3(BJ) against r²SCAN+rVV10": {"on_each_member's_sign": {"agree": 4, "disagree": 0}, "on_each_pair's_order": {"agree": 0, "disagree": 0, "too_close_to_tell": 6}, "mean_difference": 0.04, "mean_absolute_difference_as_percent_of_the_mean_size": 7.1, "mean_absolute_difference_in_changes_between_members_as_percent_of_their_mean_size": null}, "rev-vdW-DF2 against r²SCAN+rVV10": {"on_each_member's_sign": {"agree": 4, "disagree": 0}, "on_each_pair's_order": {"agree": 0, "disagree": 0, "too_close_to_tell": 6}, "mean_difference": 0.04, "mean_absolute_difference_as_percent_of_the_mean_size": 7.1, "mean_absolute_difference_in_changes_between_members_as_percent_of_their_mean_size": null}, "ωB97M-V against r²SCAN+rVV10": {"on_each_member's_sign": {"agree": 4, "disagree": 0}, "on_each_pair's_order": {"agree": 0, "disagree": 0, "too_close_to_tell": 6}, "mean_difference": 0.03, "mean_absolute_difference_as_percent_of_the_mean_size": 5.4, "mean_absolute_difference_in_changes_between_members_as_percent_of_their_mean_size": null}, "RPBE against r²SCAN+rVV10": {"on_each_member's_sign": {"agree": 4, "disagree": 0}, "on_each_pair's_order": {"agree": 0, "disagree": 0, "too_close_to_tell": 6}, "mean_difference": -0.147, "mean_absolute_difference_as_percent_of_the_mean_size": 26.3, "mean_absolute_difference_in_changes_between_members_as_percent_of_their_mean_size": null}}}, {"quantity": "the adsorption energy, in eV", "methods_and_checks": ["Plane-wave PAW DFT on slabs in the DFT code, with no zero-point terms. A learned potential proposed the structures, r²SCAN+rVV10 converged them, and any other method is a single point on those. This sort of step hasn't been checked against measurements. Where 17 saddles from the same search were set against experiments, mostly for small molecules on silicon and metals, r²SCAN+rVV10's energy from the gas was off by 0.38 eV on average (70% of their mean size), and too low in 16. RPBE has no dispersion term, so can put a state that dispersion binds, as it does a large adsorbed molecule, far too high. The methods' agreement is therefore also counted without it."], "members": [{"member": "H₂O", "note": "Its own record lists a doubt.", "HSE06-D3(BJ)": -2.1, "rev-vdW-DF2": -2.0, "RPBE": -1.18}, {"member": "NH₃", "note": "Its own record lists a doubt.", "HSE06-D3(BJ)": -1.99, "rev-vdW-DF2": -1.86, "RPBE": -1.05, "ωB97M-V": -1.98}, {"member": "none", "note": "Its own record lists a doubt. Its path starts with one bond already parted, for which no saddle was located.", "r²SCAN+rVV10": -0.77, "HSE06-D3(BJ)": -0.64, "rev-vdW-DF2": -0.61, "RPBE": -0.17, "ωB97M-V": -0.69}]}]}